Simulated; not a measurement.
{"formula": "CsLaCoO4", "space_group": "P2_1/m", "property": "effective masses", "method": {"name": "r²SCAN+U without spin–orbit coupling or phonons, as the bare bands' conductivity masses, averaged over each edge's carriers at 300 K", "program": "The DFT code and BoltzTraP2 26.3.1"}, "notes": ["A carrier's mass is the harmonic mean over directions.", "The distance to the next band is the least at one k-point, among the states within 0.1 eV of the edge.", "The masses are averaged over magnetic domains.", "The moments are held in their order, which a real crystal may have lost at 300 K. Another order, even of nearly the same energy, can halve or double a heavy mass.", "Values are capped at 50 mₑ. A heavier mass is only rough, and the interpolation's noise can make it far too light.", "These masses can depend strongly on the U, and with the same U two codes differed by a quarter in one of our tests. Real carriers in such a crystal may hop as small polarons, which are left out.", "The remaining notes are on the crystal's structure and ground state.", "In our tests on oxides, the gap in r²SCAN with a U missed measured ones by 0.5 eV on average, and was about as often too wide as too narrow.", "r²SCAN+U can choose the wrong magnetic order, or give one to a crystal that really has none."], "caution": "Some of these results are doubtful; see the notes after them.", "structure": {"cell": {"a": 5.893, "b": 5.813, "c": 8.088, "beta": 92.21}, "sites": [["Cs", "2e", 0.2522, 0.25, 0.396], ["La", "2e", 0.7129, 0.25, 0.9625], ["Co", "2e", 0.2064, 0.25, 0.8328], ["O", "2e", 0.1141, 0.25, 0.0423], ["O", "2e", 0.9473, 0.25, 0.7153], ["O", "4f", 0.4012, 0.012, 0.8233]], "relaxed_in": "r²SCAN+U (U = 2.3 eV on Co)", "starting_structure": "a calculated one from the Alexandria database"}, "values": {"electron_mass_mₑ": 23, "electron_masses_by_direction_mₑ": {"along b": 16, "along a": 16, "normal to the ab plane": "over 50"}, "electron_density_of_states_mass_mₑ": 15, "effective_density_of_conduction_states_at_300_K_per_cm3": 1.4e+21, "distance_to_the_next_conduction_band_of_its_spin_eV": 0.0, "hole_mass_mₑ": 49, "hole_masses_by_direction_mₑ": {"at 11° from the normal to the bc plane": 41, "along b": 43, "at 11° from c": "over 50"}, "hole_density_of_states_mass_mₑ": 20, "effective_density_of_valence_states_at_300_K_per_cm3": 2.2e+21, "distance_to_the_next_valence_band_of_its_spin_eV": 0.01}, "ground_state": {"method": "r²SCAN+U", "program": "dft", "energy_above_hull_meV_per_atom": 79, "magnetic_order": "antiferromagnetic"}, "notes_on_the_results": {"notes": ["Electrons: 15.8 mₑ along b, 16.3 along a and 320 normal to the ab plane, with a harmonic mean of 23.5. Their density-of-states mass, with all bands and valleys, is 14.7 mₑ. At the edge's own wavevector, the next band of its spin lies 0.10 eV higher. Among the states within 0.1 eV of the edge, that vertical distance falls to zero.", "Holes: 40.7 mₑ at 11° from the normal to the bc plane, 42.9 along b and 72 at 11° from c, with a harmonic mean of 48.6. Their density-of-states mass, with all bands and valleys, is 19.7 mₑ. At the edge's own wavevector, the next band of its spin lies 0.05 eV lower. Among the states within 0.1 eV of the edge, that vertical distance falls to about 0.01 eV.", "The gap of these bands, 1.77 eV, is well under HSE06's, 3.07, but HSE06 can overstate the gaps of such compounds, so either may be the nearer.", "The magnetic cell is twice as large as the crystal's primitive cell. That folds the bands, so the next band can be the same one, brought from another wavevector."], "on_the_method": {"known_error": "We have no test on magnets or on bands as narrow as its electrons' and holes', whose masses depend strongly on the functional and the U, and whose real carriers often hop as small polarons."}}, "run_times": {"this_property": ["r²SCAN+U single point with band energies, 5 runs (28 atoms, 75 k-points, spin-polarised): from 74 s (bands at 1 k-point) to 6.0 min (bands at 297 k-points) on 16 vCPUs (Intel Xeon), summing to 19 min.", "BoltzTraP2, band interpolation and Boltzmann transport (28 atoms, 26 bands, 307 irreducible k-points): 5 s on 4 vCPUs (Intel Xeon).", "Together these used 5.0 vCPU-hours."]}}